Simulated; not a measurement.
{"formula": "KInS2", "space_group": "C2/c", "property": "relaxed structure and ground state", "method": {"name": "PBE", "program": "dft", "in_general": "The crystal is relaxed with density functional theory in a plane-wave PAW code, using PBE, a GGA functional, with spin. DFT starts from a learned potential's guess (PET-MAD or PET-OMat) where that lies near the starting structure, and from the starting structure too where the guess goes far. A few collinear magnetic orders are tried wherever a moment survives, and the relaxation keeps the starting symmetry unless such an order lowers it. All this is at 0 K, for perfectly ordered crystals, without zero-point energy, spin–orbit coupling, a Hubbard U or long-range dispersion forces."}, "structure": {"cell": {"a": 11.203, "b": 11.199, "c": 15.296, "beta": 101.28}, "sites": [["K", "8f", 0.0407, 0.195, 0.3839], ["K", "8f", 0.2074, 0.4499, 0.1178], ["In", "8f", 0.1007, 0.1854, 0.6571], ["In", "8f", 0.1481, 0.4334, 0.8461], ["S", "4e", 0, 0.4319, 0.25], ["S", "4e", 0, 0.95, 0.25], ["S", "8f", 0.0403, 0.3177, 0.9455], ["S", "8f", 0.204, 0.0656, 0.5563], ["S", "8f", 0.2396, 0.1935, 0.2442]], "relaxed_in": "PBE", "starting_structure": "a measured one from the Crystallography Open Database", "before_relaxation": {"space_group": "C2/c", "cell": {"a": 11.003, "b": 10.995, "c": 15.021, "beta": 100.6}, "sites": [["K", "8f", 0.0342, 0.1874, 0.384], ["K", "8f", 0.2168, 0.4382, 0.1165], ["In", "8f", 0.1004, 0.1885, 0.6552], ["In", "8f", 0.1478, 0.4361, 0.8448], ["S", "4e", 0, 0.4284, 0.25], ["S", "4e", 0, 0.9487, 0.25], ["S", "8f", 0.0485, 0.3129, 0.9464], ["S", "8f", 0.2017, 0.0643, 0.5557], ["S", "8f", 0.2403, 0.1879, 0.2494]]}}, "values": {"volume_Å3_per_atom": 29.41, "density_g_per_cm3": 3.08, "formation_energy_eV_per_atom": -0.96, "band_gap_eV": 2.05, "least_direct_gap_eV": 2.05, "magnetic_order": "none"}, "measured": ["Measured at an unlisted temperature: a = 11.003 Å, b = 10.995 Å, c = 15.021 Å and β = 100.60° (Eisenmann and Hofmann, Zeitschrift für Kristallographie 195, 318, 1991; COD 8104474). The relaxed volume is 5.4% larger. In the measured cell, the relaxed fractional coordinates put every atom within 0.17 Å of its measured place."], "notes_on_the_results": {"notes": ["Relaxed KInS₂: space group C2/c, 32 atoms in the primitive cell, 29.41 Å³ per atom, 3.08 g/cm³", "Neighbours: K1 has 7 S (6 at 3.23 to 3.40 and 1 at 3.90 Å) [1 more S at 4.23 Å]. K2 has 7 S at 3.27 to 3.79 Å [1 more S at 4.36 Å]. In1 and In2 have 4 S at 2.48 to 2.50 Å [InS₄ tetrahedron, angles 104 to 115°]. S1, S2 and S5 have 2 In at 2.49 to 2.50 Å (105 to 106° apart) and 4 K at 3.33 to 3.50 Å. S3 and S4 have 2 In at 2.48 to 2.49 Å (104 to 106° apart) and 3 K (2 at 3.23 to 3.28 and 1 at 3.79 to 3.90 Å). The shortest K–In distance is 3.90 Å, In–In 3.93 Å and K–K 3.94 Å.", "Formation energy: −0.960 eV per atom, from bcc K (space group Im-3m), tetragonal In (space group I4/mmm) and orthorhombic S₈ (space group Fddd).", "Magnetism: no moments survive from a start with parallel spins.", "Band gap (PBE): 2.05 eV, direct, at Γ. The valence bands are as high at a point near k = (0.18, 0.18, −0.12), to within 0.01 eV. Here k is in the reciprocal axes of the conventional cell."]}, "run_times": {"this_calculation": ["The learned potential PET-MAD, first guess at the structure, which DFT may not use (32 atoms): 13 s on 4 vCPUs (AMD EPYC).", "PBE single point (32 atoms, 12 k-points, spin-polarised): 57 s on 4 vCPUs (Intel Xeon).", "PBE single point (32 atoms, 48 k-points): 11 s on 16 vCPUs (AMD EPYC).", "PBE relaxation (32 atoms, 12 k-points, 9 steps): 19 s on 16 vCPUs (AMD EPYC).", "PBE single point with band energies, 3 runs (32 atoms, 12 k-points): from 8 s (bands at 15 k-points) to 16 s (bands at 42 k-points) on 16 vCPUs (AMD EPYC), summing to 39 s.", "Together these used 23 vCPU-minutes."]}}